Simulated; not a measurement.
{"formula": "SrNiN3", "space_group": "C2/m", "property": "effective masses", "method": {"name": "r²SCAN without spin–orbit coupling or phonons, as the bare bands' conductivity masses, averaged over each edge's carriers at 300 K", "program": "The DFT code and BoltzTraP2 26.3.1"}, "notes": ["A carrier's mass is the harmonic mean over directions.", "The distance to the next band is the least at one k-point, among the states within 0.1 eV of the edge.", "Values are capped at 50 mₑ. A heavier mass is only rough, and the interpolation's noise can make it far too light.", "Coordinates of k are in the reciprocal axes of the conventional cell."], "caution": "Some of these results are doubtful; see the notes after them.", "values": {"electron_mass_mₑ": 4.4, "electron_masses_by_direction_mₑ": {"at 6° from the normal to the ab plane": 3.3, "along b": 3.5, "at 6° from a": 9.8}, "electron_density_of_states_mass_mₑ": 4.0, "effective_density_of_conduction_states_at_300_K_per_cm3": 2e+20, "conduction_bottom_at": "Γ", "distance_to_the_next_conduction_band_eV": 0.6, "hole_mass_mₑ": 4.6, "hole_masses_by_direction_mₑ": {"along a": 1.9, "along b": 12, "normal to the ab plane": "over 50"}, "hole_density_of_states_mass_mₑ": 8.1, "effective_density_of_valence_states_at_300_K_per_cm3": 5.8e+20, "valence_top_at": "zone-boundary point k = (1, 0, 0)", "distance_to_the_next_valence_band_eV": 0.28}, "structure": {"cell": {"a": 11.387, "b": 4.079, "c": 7.509, "beta": 103.59}, "sites": [["Sr", "4i", 0.1753, 0, 0.3049], ["Ni", "4i", 0.4617, 0, 0.3515], ["N", "4i", 0.3531, 0, 0.9717], ["N", "4i", 0.375, 0, 0.5314], ["N", "4i", 0.3955, 0, 0.1268]], "relaxed_in": "r²SCAN", "starting_structure": "a calculated one from the Alexandria database"}, "ground_state": {"method": "r²SCAN", "program": "dft", "energy_above_hull_meV_per_atom": 58, "magnetic_order": "none"}, "notes_on_the_results": {"notes": ["Holes, whose edge lies at the zone-boundary point k = (1, 0, 0): 1.85 mₑ along a, 11.5 along b and 55 normal to the ab plane, with a harmonic mean of 4.64. Their density-of-states mass, with all bands and valleys, is 8.12 mₑ. At the edge's own wavevector, the next band lies 0.82 eV lower. Among the states within 0.1 eV of the edge, that vertical distance falls to about 0.28 eV.", "HSE06 puts the valence top near k = (0, 0.44, 0.5), so the holes' masses may differ from these.", "The gap of these bands, 0.52 eV, is well under HSE06's with spin–orbit coupling, 1.59, but HSE06 can overstate the gaps of such compounds, so either may be the nearer.", "The remaining notes are on the crystal's structure and ground state.", "At its size, the gap in r²SCAN is typically 20 to 40% too narrow, by our tests, and can be under half the real one."], "on_the_method": {"known_error": "We have no test on bands as narrow as its electrons' and holes', whose masses depend strongly on the functional, and whose real carriers often hop as small polarons."}}, "run_times": {"this_property": ["r²SCAN single point with band energies, 2 runs (10 atoms, 120 k-points): 11 s (bands at 1 k-point) and 17 s (bands at 88 k-points) on 4 vCPUs (AMD EPYC).", "r²SCAN single point with band energies, 4 runs (10 atoms, 120 k-points): from 9 s to 15 s (both of those: bands at 320 k-points) on 16 vCPUs (AMD EPYC), summing to 45 s.", "BoltzTraP2, band interpolation and Boltzmann transport (10 atoms, 5 bands, 568 irreducible k-points): 10 s on 4 vCPUs (AMD EPYC).", "Together these used 15 vCPU-minutes."]}}